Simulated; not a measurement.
{"formula": "Ca4FeN4", "space_group": "Ibca", "property": "Bader charges", "method": {"name": "r²SCAN, with Bader's analysis of the density", "program": "our DFT code", "known_error": "In our tests on over 100 crystals, our DFT code's and VASP's mean charges of an element differed by 0.01 e in the median, and by about 0.3 e at most, in perchlorates, where our DFT code's match a calculation with all the electrons."}, "notes": ["Sites are numbered by element in the order of the structure's list, and are given only where an element's atoms differ by 0.05 e or more.", "A Bader charge is not an oxidation state: in a salt it's usually smaller, and in an alloy it also counts how the atoms share the space.", "Our own script averages the atoms' charges, and gives any maximum of the density on a bond between two like atoms of a non-metal or metalloid to those atoms.", "The remaining notes are on the crystal's structure and ground state.", "r²SCAN can choose the wrong magnetic order, or give one to a crystal that really has none."], "caution": "The crystal's structure or ground state is in some doubt; see the notes after the results.", "structure": {"cell": {"a": 6.826, "b": 6.938, "c": 22.241}, "sites": [["Ca", "8d", 0.25, 0.0021, 0], ["Ca", "8e", 0, 0.25, 0.1107], ["Ca", "16f", 0.1711, 0.1022, 0.3067], ["Fe", "8e", 0, 0.25, 0.4217], ["N", "8e", 0, 0.25, 0.2205], ["N", "8e", 0, 0.25, 0.4992], ["N", "16f", 0.1501, 0.1, 0.8826]], "relaxed_in": "r²SCAN", "starting_structure": "a calculated one from the Open Quantum Materials Database"}, "values": {"mean_charges_e": {"Ca": 1.44, "Fe": 0.93, "N": -1.67}, "charges_of_unlike_sites_e": {"N1": -2.01, "N2": -1.59, "N3": -1.55}, "mean_basin_volumes_Å3": {"Ca": 12.5, "Fe": 12.2, "N": 17.4}}, "ground_state": {"method": "r²SCAN", "program": "our DFT code", "energy_above_hull_meV_per_atom": 0, "magnetic_order": "antiferromagnetic"}, "notes_on_the_results": {"notes": ["The remaining notes are on the crystal's structure and ground state.", "Without a U, the gap in r²SCAN of a compound with moments on an open d shell can be several times too narrow."]}, "run_times": {"this_property": ["Our DFT code, r²SCAN single point with Bader charges (36 atoms, 72 k-points, spin-polarised): 80 s on 16 vCPUs (AMD EPYC)."]}}